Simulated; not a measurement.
{"formula": "Ca3Fe2Si3O12", "space_group": "Ia-3d", "property": "the elastic constants, and the bulk, shear and Young's moduli", "method": {"name": "small strains, starting from the crystal as relaxed in AM05", "program": "VASP 6.6.1", "run_in": "AM05", "as_run": ["VASP strained the relaxed crystal, in AM05."], "in_general": "The cell is strained slightly along each independent direction, its atoms are relaxed, and the elastic constants are read from the stresses, in the ground state's own method and magnetic order. The moduli are Hill's means for a dense polycrystal at 0 K. They say how a perfect crystal gives at first, and nothing of when it yields or breaks. Our DFT code, VASP or ABINIT gives the forces and stresses, and our own scripts fit the constants to them. Outside our DFT code they also relax the atoms, and they correct VASP's stress for its cutoff."}, "notes": ["VASP strained the relaxed crystal, in AM05."], "structure": {"cell": {"a": 12.072}, "sites": [["Ca", "24c", 0.125, 0, 0.25], ["Fe", "16a", 0, 0, 0], ["Si", "24d", 0.375, 0, 0.25], ["O", "96h", 0.0389, 0.0494, 0.6555]], "relaxed_in": "AM05", "starting_structure": "a measured one from the Crystallography Open Database"}, "values": {"bulk_modulus_in_GPa": 141, "shear_modulus_in_GPa": 78, "Young's_modulus_in_GPa": 198}, "notes_on_the_results": {"notes": ["Elastic constants in GPa (atoms relaxed under strains of about 1%, averaged over magnetic domains): C₁₁ = 253, C₁₂ = 85.5, C₄₄ = 74.4.", "A polycrystal, by Hill's mean: bulk modulus 141 GPa, shear modulus 78.1 GPa, Young's modulus 198 GPa, Poisson's ratio 0.27."]}, "run_times": {"this_calculation": ["The learned potential PET-OMat, finite-difference Hessian to precondition DFT's relaxation, 5 runs (80 atoms): 23 to 40 s each on 4 vCPUs (AMD EPYC), summing to 2.7 min.", "VASP, AM05 relaxation in a fixed cell for the elastic constants, 5 runs (80 atoms, 4×4×4 k-mesh, spin-polarised): from 62 min (2 steps) to 4.1 h (3 steps) on 32 vCPUs, summing to 12 h.", "Together these used 377 vCPU-hours."]}}